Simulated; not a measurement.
{"formula": "Os2Si3", "space_group": "Pbcn", "property": "relaxed structure and ground state", "method": {"name": "HSEsol", "program": "dft", "in_general": "The crystal is relaxed with density functional theory in a plane-wave PAW code, using HSEsol, a hybrid of PBEsol with a quarter of exact exchange at short range, with spin. DFT starts from a learned potential's guess (PET-MAD or PET-OMat) where that lies near the starting structure, and from the starting structure too where the guess goes far. A few collinear magnetic orders are tried wherever a moment survives, and the relaxation keeps the starting symmetry unless such an order lowers it. All this is at 0 K, for perfectly ordered crystals, without zero-point energy, spin–orbit coupling, a Hubbard U or long-range dispersion forces. Here r²SCAN relaxes each crystal first and searches its magnetic orders. HSEsol then relaxes it again on a coarser k-mesh, and its energy is corrected to the usual mesh by the change that r²SCAN shows between the two. In HSE06, where we tested it, that leaves an error of about 2 meV per atom in an insulator, and up to 20 in a metal. Where both functionals give a crystal no moments and a gap of over 0.15 eV, and r²SCAN shows that the coarser mesh displaces its structure, that is corrected in the same way.", "caveats": ["HSEsol keeps HSE06's screening length, which HSE06's authors chose partly by its agreement with 13 solids' measured band gaps, and this crystal may have been among them."]}, "structure": {"cell": {"a": 11.072, "b": 8.901, "c": 5.542}, "sites": [["Os", "4c", 0, 0.0384, 0.25], ["Os", "4c", 0, 0.5761, 0.25], ["Os", "8d", 0.2452, 0.1871, 0.2365], ["Si", "8d", 0.0738, 0.2054, 0.9429], ["Si", "8d", 0.1301, 0.3926, 0.395], ["Si", "8d", 0.181, 0.0633, 0.5891]], "relaxed_in": "HSEsol", "starting_structure": "a calculated one from the Materials Project", "before_relaxation": {"space_group": "Pbcn", "cell": {"a": 11.195, "b": 8.966, "c": 5.598}, "sites": [["Os", "4c", 0, 0.0371, 0.25], ["Os", "4c", 0, 0.577, 0.25], ["Os", "8d", 0.2448, 0.1872, 0.2374], ["Si", "8d", 0.0745, 0.2043, 0.9418], ["Si", "8d", 0.1312, 0.3951, 0.397], ["Si", "8d", 0.1809, 0.0633, 0.5894]]}}, "values": {"volume_Å3_per_atom": 13.65, "density_g_per_cm3": 11.3, "formation_energy_eV_per_atom": -0.605, "band_gap_eV": 1.46, "least_direct_gap_eV": 1.46, "magnetic_order": "none"}, "notes_on_the_results": {"notes": ["Relaxed Os₂Si₃: space group Pbcn, 40 atoms in the primitive cell, 13.65 Å³ per atom, 11.30 g/cm³", "Neighbours: Os1 has 8 Si at 2.37 to 2.76 Å and 4 Os (2 at 2.85 and 2 at 3.02 Å). Os2 has 6 Si (2 at 2.32, 2 at 2.37 and 2 at 2.45 Å) and 4 Os (2 at 2.99 and 2 at 3.08 Å). Os3 has 7 Si at 2.35 to 2.51 Å and 4 Os (3 at 2.99 and 1 at 3.02 Å). Si1 has 5 Os at 2.37 to 2.55 Å and 3 Si (1 at 2.62, 1 at 2.69 and 1 at 2.79 Å). Si2 has 4 Os (1 at 2.32, 1 at 2.40 and 2 at 2.45 Å) and 2 Si at 2.72 and 2.80 Å. Si3 has 5 Os at 2.35 to 2.76 Å and 4 Si at 2.62 to 2.80 Å.", "Formation energy: −0.605 eV per atom, from hcp Os (space group P6_3/mmc) and Si (space group Fd-3m).", "Magnetism: no moments. No lower state with moments came from a search in r²SCAN, or from a start with high spins in HSEsol.", "r²SCAN had relaxed the crystal to 14.02 Å³ per atom.", "Band gap (HSEsol): 1.46 eV, direct, at Γ. On this structure r²SCAN's gap is 1.00 eV, and direct."]}, "run_times": {"this_calculation": ["The learned potential PET-MAD, first guess at the structure, which DFT may not use (40 atoms): 28 s on 4 vCPUs (AMD EPYC).", "r²SCAN single point, 2 runs (40 atoms): 24 s (8 k-points) and 2.0 min (16 k-points, spin-polarised) on 4 vCPUs (Intel Xeon).", "r²SCAN single point, 3 runs (40 atoms): from 17 s (90 k-points) to 30 s (96 k-points) on 16 vCPUs (AMD EPYC), summing to 68 s.", "r²SCAN relaxation, 2 runs (40 atoms): 12 s (32 k-points, 2 steps) and 15 s (16 k-points, 6 steps) on 16 vCPUs (AMD EPYC).", "HSEsol single point, 3 runs (40 atoms, 8 k-points): from 2.8 min to 4.8 min (spin-polarised) on 16 vCPUs (AMD EPYC), summing to 12 min.", "HSEsol relaxation (40 atoms, 8 k-points, 7 steps): 10 min on 16 vCPUs (AMD EPYC).", "r²SCAN single point with band energies, 3 runs (40 atoms, 54 k-points): from 11 s (bands at 6 k-points) to 27 s (bands at 69 k-points) on 16 vCPUs (AMD EPYC), summing to 60 s.", "HSEsol single point with band energies (40 atoms, 45 k-points, bands at 2 k-points): 2.5 min on 32 vCPUs (AMD EPYC).", "Together these used 8.1 vCPU-hours."]}}